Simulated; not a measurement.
{"formula": "Ta2WTe2Se4", "space_group": "P3m1", "property": "magnetic ground state among collinear orders", "method": {"name": "r²SCAN+rVV10", "program": "dft", "known_error": "On metals with no moment on V to Ni or in an f shell in our tests, it told rightly whether a magnet has a net moment or is an antiferromagnet in 4 of 7, gave moments to 7 of 18 that have no magnetic order, and made weak magnets' moments several times too large. Its competing phases and elements may have used any of our builds. Put on one zero, their energies agreed within 0.13 meV per atom in nine of ten, but about one magnetic run in fifty ended in another state."}, "notes": ["The moments are spins alone, and a site's is that within a sphere whose radius is about 0.4 of its atom's shortest bond.", "A label such as Ta1 counts that element's sites, in the structure's order.", "The values with spin–orbit coupling rest on a further run, with no atom moved and the spins started along c. All the others leave it out.", "The magnetic orders were compared without spin–orbit coupling, which is strong on Ta, and can change which is lowest.", "r²SCAN+rVV10 can give a metal moments that are too large, or that the real one lacks, and can choose the wrong order."], "caution": "Some of these results are doubtful; see the notes after them.", "structure": {"cell": {"a": 3.479, "c": 20.732}, "sites": [["Ta", "1a", 0, 0, 0], ["Ta", "1b", "1/3", "2/3", 0.3131], ["W", "1a", 0, 0, 0.6411], ["Te", "1b", "1/3", "2/3", 0.553], ["Te", "1b", "1/3", "2/3", 0.7291], ["Se", "1a", 0, 0, 0.2332], ["Se", "1a", 0, 0, 0.3931], ["Se", "1b", "1/3", "2/3", 0.0799], ["Se", "1b", "1/3", "2/3", 0.9199]], "relaxed_in": "r²SCAN+rVV10", "starting_structure": "a calculated one from the Alexandria database"}, "values": {"magnetic_order": "ferromagnetic", "kind_of_order_is_decided_in_this_method": false, "net_moment_μB_per_formula_unit": 1.54, "magnetisation_T": 0.082, "site_moments_μB": {"Ta1": 0.41, "Ta2": 0.39}, "spin_polarisation_at_fermi_level_percent": -38, "with_spin_orbit": {"sizes_of_spin_moments_μB": {"Ta": 0.31}, "net_spin_moment_μB_per_formula_unit": 1.18}, "without_it_on_the_same_k_points": {"sizes_of_spin_moments_μB": {"Ta": 0.39}, "net_spin_moment_μB_per_formula_unit": 1.49}, "list_of_orders": [{"order": "parallel spins", "energy_meV_per_magnetic_atom": 0}, {"order": "spins opposed in none of the Ta1–Ta2 pairs at 6.79 Å and all at 14.38 Å", "energy_meV_per_magnetic_atom": 0.1}, {"order": "spins opposed in all of the Ta1–Ta2 pairs at 6.79 Å and none at 14.38 Å", "energy_meV_per_magnetic_atom": 0.1}, {"order": "spins opposed in all of the Ta1–Ta2 pairs at 6.79 Å and all at 14.38 Å", "energy_meV_per_magnetic_atom": 0.2}]}, "ground_state": {"method": "r²SCAN+rVV10", "program": "dft", "energy_above_hull_meV_per_atom": 22}, "notes_on_the_results": {"notes": ["By their coarse meshes of k-points, the list's energies can be several meV off.", "The polarisation is averaged over about 0.1 eV, and is negative since it favours the minority spin.", "The magnetic order is undecided, since the lowest states are too close to rank with confidence. One of them has opposed spins and no net moment, and the values are for another.", "This is the lowest state found from 12 collinear starts. The list's distances and energies, per Ta, are from rougher runs with fewer k-points, on the structure relaxed from parallel spins. With the full k-points, and relaxed only where that promised a gain, the best other state lies 0.1 meV per Ta higher. The list leaves out the state without moments, which lies at +27."]}}